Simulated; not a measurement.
{"formula": "HfSiO4", "space_group": "I4_1/amd", "property": "a dopant's or impurity's charge states, levels and formation energy", "of": {"defect": "H on O's site"}, "series": ["Guests on O's site in HfSiO4 (I4_1/amd)", "H on O's site in different crystals"], "results": {"r²SCAN": {"method": {"name": "r²SCAN supercell at one k-point, searched from several starting structures in PBEsol, corrected for its size, and set against HSE06's band edges, with the energies of the states that are stable or nearly so from a larger supercell of 252 atoms", "program": "VASP 6.6.1 for the supercells and the alignment of the band edges, and our DFT code for the host's permittivities, gap in HSE06 and competing phases, with our own scripts for the search, the relaxations and the size correction", "known_error": "As it's run here, 16 levels of single donors were 0.12 eV from measured ones on average, or 39% of their mean depth. It gave no value for 4 more, which may be the harder ones. The tests of the method as it's run here weren't blind: the calculation, and our rules for which values count, were refined after results on those cases had been seen, though nothing was fitted to them. With earlier builds and no larger supercell, a blind test missed our pass mark on 20 donors, whose depths were 0.15 eV from measured ones on average (75% of the mean depth). Formation energies were checked only for 8 interstitial 3d metals in Si, and were 0.43 eV (16%) from measured ones on average, and mostly too low.", "formation_energies": "They are VASP's, all lowered by 0.13 eV, which is our DFT code's difference from it on single points at a charge of +1, each with its own elements. That is because VASP's PAW files here are lighter."}, "values": {"host_band_gap_in_HSE06_eV": 7.25, "stable_charges": [1, -1], "further_charges_may_be_stable": true, "transition_levels": [{"charges": "+1/-1", "above_valence_band_eV": 5.54, "below_conduction_band_eV": 1.7}], "formation_energy_with_fermi_level_at_valence_band_top_eV": {"+1": -2.54, "0": 3.36, "-1": 8.55}, "formation_energy_with_fermi_level_in_mid_gap_eV": 1.08, "growth_for_these_energies": {"favours_the_defect": "most", "chemical_potentials_from_elements_at_0_K_eV": {"H": -0.71, "O": -4.65}, "in_equilibrium_with": ["H₂ gas at 1000 K and 1 bar", "elemental Si", "solid HfO₂ from the Materials Project"]}, "capture_of_a_carrier": {"charge_before": -1, "captures": "hole", "zero_phonon_line_eV": 5.19, "relaxation_energy_eV": 1.82, "mean_phonon_energy_meV": 69, "huang_rhys_factor": null, "classical_barrier_to_nonradiative_capture_eV": 1.55, "emission_peak_if_radiative_eV": 3.37, "emission_width_at_300_K_eV": 0.9}}, "bader_charges": {"method": "Bader's partition of r²SCAN's density in our DFT code, on VASP's structures and spins, in units of e. They are usually much smaller than formal charges.", "by_the_cell's_charge": {"+1": {"guest": -0.73, "atom_that_it_replaces": -1.53, "nearest_neighbours": [{"element": "Hf", "count": 1, "mean_charge": 2.77, "in_the_perfect_crystal": 2.81}, {"element": "Si", "count": 1, "mean_charge": 3.23, "in_the_perfect_crystal": 3.32}]}, "−1": {"guest": -0.54, "atom_that_it_replaces": -1.53, "nearest_neighbours": [{"element": "Hf", "count": 2, "mean_charge": 2.64, "in_the_perfect_crystal": 2.81}, {"element": "Si", "count": 1, "mean_charge": 2.0, "in_the_perfect_crystal": 3.32}, {"element": "O", "count": 2, "mean_charge": -1.53, "in_the_perfect_crystal": -1.53}]}, "−2": {"guest": -0.58, "atom_that_it_replaces": -1.53, "nearest_neighbours": [{"element": "Hf", "count": 2, "mean_charge": 2.39, "in_the_perfect_crystal": 2.81}, {"element": "Si", "count": 1, "mean_charge": 1.91, "in_the_perfect_crystal": 3.32}, {"element": "O", "count": 1, "mean_charge": -1.53, "in_the_perfect_crystal": -1.53}]}, "−3": {"guest": -0.62, "atom_that_it_replaces": -1.53, "nearest_neighbours": [{"element": "Hf", "count": 2, "mean_charge": 2.19, "in_the_perfect_crystal": 2.81}, {"element": "Si", "count": 1, "mean_charge": 1.73, "in_the_perfect_crystal": 3.32}]}}}, "second_code": {"method": "Our DFT code repeated the stable states in r²SCAN as single points on VASP's structures and spins, with its own PAW files and its own energies of the elements. It then searched each for a lower electronic state, with the spin free and the atoms held. The structures, the band edges, any change in a larger supercell and any hydrogen-like estimate are taken from the first calculation, so those aren't checked.", "levels_above_valence_band": {"(+1/−1)": {"VASP_eV": 5.54, "dft_eV": 5.54, "difference_as_percent_of_the_gap": -0.1}}, "formation_energy_from_the_elements_in_mid_gap": {"VASP_eV": 5.16, "dft_eV": 5.02, "difference_as_percent": -2.6}, "search_by_charge": {"+1": "It found no state more than 0.05 eV lower.", "−1": "It found no state more than 0.05 eV lower.", "−2": "It found no state more than 0.05 eV lower.", "−3": "It found no state more than 0.05 eV lower."}}, "g0w0": {"method": "Our DFT code ran G₀W₀ from r²SCAN, without spin–orbit coupling, on the host's own cell, with a k-mesh of 3×3×3, and on the defect's closed shells, with the supercell's 96 sites and one k-point. A closed shell's quasiparticle gives the level with the atoms held, and our own code corrects that for the cell's size, taking its charge as a point. VASP's energy of the relaxation that follows is added where an electron leaves, and subtracted where one arrives. A level that takes several electrons at once is the mean of its steps. These levels weren't converged in the cell's size or checked against measurements, and a d or f level can depend strongly on the functional from which G₀W₀ starts.", "host's_gap_eV": 8.12, "levels": {"(+1/−1)": {"r²SCAN's_level_as_percent_of_HSE06's_gap": 77, "G₀W₀'s_level_above_its_valence_band_eV": 6.09, "as_percent_of_its_gap": 75, "steps": [{"from_charge": 1, "to_charge": 0, "G₀W₀'s_level_with_the_atoms_held_eV": 7.36, "r²SCAN's_relaxation_energy_eV": 0.71, "change_in_a_larger_supercell_eV": -0.03}, {"from_charge": -1, "to_charge": 0, "G₀W₀'s_level_with_the_atoms_held_eV": 3.71, "r²SCAN's_relaxation_energy_eV": 1.82, "change_in_a_larger_supercell_eV": 0.03}]}}}}, "HSE06": {"method": {"name": "HSE06 supercell at one k-point, with the atoms relaxed from where r²SCAN left them after a search in PBEsol, and corrected for its size, with r²SCAN's changes of energy in a larger supercell of 252 atoms", "program": "Our DFT code, after the semilocal runs in VASP 6.6.1, with our own scripts for the search, the relaxations and the size correction", "known_error": "As it's run here, 19 levels of single donors were 0.10 eV from measured ones on average, or 32% of their mean depth. It gave no value for 1 more, which may be the harder ones. The tests of the method as it's run here weren't blind: the calculation, and our rules for which values count, were refined after results on those cases had been seen, though nothing was fitted to them. With an earlier build of VASP, no larger supercell and the atoms held, a blind test missed our pass mark on 20 donors, whose depths were 0.13 eV from measured ones on average (59% of the mean depth)."}, "values": {"host_band_gap_eV": 7.25, "stable_charges": [1, -1], "further_charges_may_be_stable": true, "transition_levels": [{"charges": "+1/-1", "above_valence_band_eV": 5.58, "below_conduction_band_eV": 1.67}]}}, "DD-RSH-CAM": {"method": {"name": "DD-RSH-CAM supercell at one k-point, with the atoms relaxed from where r²SCAN left them after a search in PBEsol, and corrected for its size, with r²SCAN's changes of energy in a larger supercell of 252 atoms", "program": "Our DFT code, after the semilocal runs in VASP 6.6.1, with our own scripts for the search, the relaxations and the size correction", "known_error": "As it's run here, 20 levels of single donors were 0.15 eV from measured ones on average, or 50% of their mean depth, and mostly too deep. The tests of the method as it's run here weren't blind: the calculation, and our rules for which values count, were refined after results on those cases had been seen, though nothing was fitted to them. With an earlier build of VASP, no larger supercell and the atoms held, a blind test missed our pass mark on 17 donors, whose depths were 0.19 eV from measured ones on average (79% of the mean depth)."}, "values": {"host_band_gap_eV": 8.89, "stable_charges": [1, -1], "further_charges_may_be_stable": true, "transition_levels": [{"charges": "+1/-1", "above_valence_band_eV": 6.76, "below_conduction_band_eV": 2.13}]}}}, "formation_energy_from_the_elements_in_mid_gap": {"about": "The guest comes from its element at 0 K, and any atom that it replaces returns to its own, so no compound limits their chemical potentials. The Fermi level is in the middle of HSE06's gap, and each method has its own lowest charge there. The elements have r²SCAN's structures and magnetic orders in each method, but for weak moments and moves worth under 0.05 eV, and any change that r²SCAN found in a larger supercell is added in each. Unless it's noted otherwise, the r²SCAN and rev-vdW-DF2 values are VASP's, shifted by our DFT code's difference from it on single points in r²SCAN. The HSE06 value comes from the same code and supercells as its levels, with no dispersion forces. The rev-vdW-DF2 value comes from single points in VASP on r²SCAN's structures and spins, at each charge within 0.5 eV of the lowest in r²SCAN. HSE06's and rev-vdW-DF2's formation energies haven't been checked against measurements.", "r²SCAN": {"program": "VASP, shifted towards our DFT code", "charge": 1, "energy_eV": 5.02}, "HSE06": {"program": "our DFT code", "charge": 1, "energy_eV": 4.82, "by_charge_with_fermi_level_at_valence_band_top_eV": {"+1": 1.2, "−1": 12.35}}, "rev-vdW-DF2": {"program": "VASP, shifted towards our DFT code", "charge": 1, "energy_eV": 4.95}, "agreement": {"on_the_sign": "they agree", "spread_eV": 0.2, "spread_as_percent_of_the_mean_size": 4}}, "explaining_quantities": {"about": "These are for the first supercell, and the charges that came out stable, except those whose energy is only an estimate. Each functional relaxes from the last one's structure, and stops once it's predicted to gain under 8 meV more (16 in r²SCAN, after its first step), so distances may be a few hundredths of an Å off its own minimum, or still the last one's. One k-point can split bonds that should be equal, by as much as 6% for a soft centre in a narrow gap, and so a splitting of that size doesn't show a real distortion. A guest's move off its site may be false too. Orbitals are Kohn–Sham ones at the supercell's one k-point, which misses the band edges, and count from that functional's own valence-band top with no correction for the cell's charge, so they aren't transition levels. The nearest atoms needn't all be bonded.", "host_band_edges_on_r²SCAN's_structure_with_the_mean_potentials_aligned": {"r²SCAN": {"valence_band_top_eV": 0.0, "conduction_band_bottom_eV": 5.95}, "HSE06": {"valence_band_top_eV": -0.82, "conduction_band_bottom_eV": 6.43}}, "host_static_permittivity_in_r²SCAN_principal_values": [11.6, 11.6, 11.6], "r²SCAN": {"moments_and_shares": "within VASP's atomic spheres", "nearest_atoms_of_the_replaced_atom_Å": {"Si": [1.63]}, "by_charge": {"+1": {"no_atom_moved_in_this_functional": true, "nearest_atoms_Å": {"Si": [1.54]}, "guest_off_its_site_Å": 0.23, "largest_move_of_a_host_atom_Å": 0.14, "the_cell's_moment_μB": 0, "highest_filled_orbital": {"eV": -0.05, "percent_on_the_guest": 0}, "lowest_empty_orbital": {"eV": 5.47, "percent_on_the_guest": 1}}, "-1": {"nearest_atoms_Å": {"Hf": [1.93, 2.03], "Si": [2.17], "O": [2.18, 2.18, 2.38]}, "guest_off_its_site_Å": 1.07, "largest_move_of_a_host_atom_Å": 0.34, "the_cell's_moment_μB": 0, "highest_filled_orbital": {"eV": 3.01, "percent_on_the_guest": 11}, "lowest_empty_orbital": {"eV": 5.35, "percent_on_the_guest": 0}}, "-2": {"is_settled": false, "nearest_atoms_Å": {"Hf": [1.85, 2.03], "Si": [1.97], "O": [2.12]}, "guest_off_its_site_Å": 1.05, "largest_move_of_a_host_atom_Å": 0.59, "the_cell's_moment_μB": 1, "moment_on_the_guest_μB": 0.0, "highest_filled_orbital": {"eV": 4.12, "percent_on_the_guest": 1}, "lowest_empty_orbital": {"eV": 5.34, "percent_on_the_guest": 1}}, "-3": {"is_settled": false, "nearest_atoms_Å": {"Si": [1.76], "Hf": [1.86, 2.2], "O": [2.16]}, "guest_off_its_site_Å": 1.06, "largest_move_of_a_host_atom_Å": 0.66, "the_cell's_moment_μB": 0, "highest_filled_orbital": {"eV": 4.54, "percent_on_the_guest": 1}, "lowest_empty_orbital": {"eV": 5.88, "percent_on_the_guest": 0}}}}, "HSE06": {"moments_and_shares": "Hirshfeld's and Voronoi's, in our DFT code", "nearest_atoms_of_the_replaced_atom_Å": {"Si": [1.62]}, "by_charge": {"+1": {"nearest_atoms_Å": {"Si": [1.53]}, "guest_off_its_site_Å": 0.23, "largest_move_of_a_host_atom_Å": 0.14, "the_cell's_moment_μB": 0, "highest_filled_orbital": {"eV": -0.04, "percent_on_the_guest": 0}, "lowest_empty_orbital": {"eV": 6.73, "percent_on_the_guest": 16}}, "-1": {"nearest_atoms_Å": {"Hf": [2.03], "O": [2.16, 2.18, 2.36], "Si": [2.19]}, "guest_off_its_site_Å": 1.1, "largest_move_of_a_host_atom_Å": 0.35, "the_cell's_moment_μB": 0, "highest_filled_orbital": {"eV": 3.42, "percent_on_the_guest": 17}, "lowest_empty_orbital": {"eV": 6.55, "percent_on_the_guest": 10}}, "-2": {"is_settled": false, "nearest_atoms_Å": {"Hf": [1.86, 2.03], "Si": [2.0]}, "guest_off_its_site_Å": 1.07, "largest_move_of_a_host_atom_Å": 0.59, "the_cell's_moment_μB": 1, "moment_on_the_guest_μB": 0.03, "highest_filled_orbital": {"eV": 4.76, "percent_on_the_guest": 12}, "lowest_empty_orbital": {"eV": 6.58, "percent_on_the_guest": 10}}, "-3": {"is_settled": false, "nearest_atoms_Å": {"Si": [1.77], "Hf": [1.87, 2.21], "O": [2.15]}, "guest_off_its_site_Å": 1.08, "largest_move_of_a_host_atom_Å": 0.68, "the_cell's_moment_μB": 0, "highest_filled_orbital": {"eV": 5.12, "percent_on_the_guest": 11}, "lowest_empty_orbital": {"eV": 7.16, "percent_on_the_guest": 0}}}}, "DD-RSH-CAM": {"moments_and_shares": "Hirshfeld's and Voronoi's, in our DFT code", "nearest_atoms_of_the_replaced_atom_Å": {"Si": [1.61]}, "by_charge": {"+1": {"nearest_atoms_Å": {"Si": [1.53]}, "guest_off_its_site_Å": 0.25, "largest_move_of_a_host_atom_Å": 0.16, "the_cell's_moment_μB": 0, "highest_filled_orbital": {"eV": -0.04, "percent_on_the_guest": 0}, "lowest_empty_orbital": {"eV": 8.31, "percent_on_the_guest": 17}}, "-1": {"nearest_atoms_Å": {"Hf": [1.93, 2.03], "O": [2.17, 2.18, 2.36], "Si": [2.23]}, "guest_off_its_site_Å": 1.1, "largest_move_of_a_host_atom_Å": 0.32, "the_cell's_moment_μB": 0, "highest_filled_orbital": {"eV": 4.06, "percent_on_the_guest": 18}, "lowest_empty_orbital": {"eV": 8.2, "percent_on_the_guest": 10}}, "-2": {"is_settled": false, "nearest_atoms_Å": {"Hf": [1.85, 2.02], "Si": [2.03]}, "guest_off_its_site_Å": 1.08, "largest_move_of_a_host_atom_Å": 0.61, "the_cell's_moment_μB": 1, "moment_on_the_guest_μB": 0.03, "highest_filled_orbital": {"eV": 5.29, "percent_on_the_guest": 13}, "lowest_empty_orbital": {"eV": 8.21, "percent_on_the_guest": 11}}, "-3": {"is_settled": false, "nearest_atoms_Å": {"Si": [1.78], "Hf": [1.86, 2.21], "O": [2.15]}, "guest_off_its_site_Å": 1.09, "largest_move_of_a_host_atom_Å": 0.71, "the_cell's_moment_μB": 0, "highest_filled_orbital": {"eV": 5.73, "percent_on_the_guest": 11}, "lowest_empty_orbital": {"eV": 8.78, "percent_on_the_guest": 0}}}}}, "structure": {"host": {"relaxed_in": "r²SCAN", "relaxed_by": "our DFT code", "origin_choice": 2, "cell": {"a": 6.581, "c": 5.971}, "sites": [["Hf", "4a", 0, 0.75, 0.125], ["Si", "4b", 0, 0.25, 0.375], ["O", "16h", 0, 0.0654, 0.1948]], "starting_structure": "a measured one from the Crystallography Open Database"}, "defect_in_r²SCAN": {"supercell_vectors_Å": [[6.581, -6.581, 5.971], [6.581, 6.581, 5.971], [-6.581, -6.581, 5.971]], "the_16_nearest_atoms_from_the_guest_by_charge_Å": {"+1": [["Si", -0.02, 1.26, 0.88], ["Hf", -0.02, -2.2, -0.62], ["O", -0.02, 2.37, -0.28], ["O", -0.02, -0.82, -2.43], ["Hf", -0.02, 1.3, -2.24], ["O", 1.2, 1.25, 1.93], ["O", -1.25, 1.22, 1.92], ["O", 1.18, -2.05, 1.24], ["O", -1.22, -2.04, 1.24], ["O", 2.01, 1.19, -1.7], ["O", -2.05, 1.19, -1.7], ["O", 2.04, -2.05, -1.05], ["O", -2.08, -2.05, -1.05], ["Si", -0.02, -2.05, 2.35], ["O", 3.26, 0.01, 0.44], ["O", -3.31, 0.01, 0.44]], "-1": [["Hf", -0.87, -1.7, 0.24], ["Hf", -0.82, 1.3, -1.33], ["Si", -1.03, 1.0, 1.62], ["O", 1.28, 1.46, -1.0], ["O", -1.02, -0.75, -1.78], ["O", 1.2, -2.03, -0.24], ["O", -0.9, 2.33, 0.55], ["O", 2.39, 0.1, 1.2], ["Si", 2.43, 1.34, 0.14], ["O", 0.32, -1.89, 2.08], ["O", 0.27, 1.21, 2.71], ["O", -2.95, 1.29, -0.93], ["Si", 2.4, -1.98, -1.33], ["O", 2.4, -0.75, -2.4], ["Hf", 2.4, -1.98, 1.65], ["O", 0.33, 1.3, -3.25]], "-2, not settled": [["Hf", -0.95, -1.58, 0.2], ["Si", -1.03, 0.8, 1.47], ["Hf", -0.92, 1.11, -1.44], ["O", 1.23, 1.3, -1.13], ["O", -0.98, -0.94, -1.91], ["O", -0.95, 2.18, 0.44], ["O", 1.13, -2.11, -0.35], ["O", 2.33, -0.06, 1.08], ["Si", 2.37, 1.18, 0.02], ["O", 0.24, 1.09, 2.61], ["O", 0.3, -2.13, 2.01], ["O", -3.06, 1.17, -1.09], ["Si", 2.32, -2.13, -1.44], ["Hf", 2.33, -2.14, 1.52], ["O", 2.35, 2.37, 1.12], ["O", 2.35, -0.91, -2.53]], "-3, not settled": [["Si", -1.11, 0.7, 1.18], ["Hf", -1.04, -1.54, -0.02], ["O", 1.13, 1.23, -1.37], ["Hf", -1.05, 1.05, -1.62], ["O", -1.0, 2.19, 0.23], ["O", 2.28, -0.09, 0.86], ["O", 1.06, -2.13, -0.59], ["Si", 2.27, 1.13, -0.22], ["O", -1.02, -0.97, -2.14], ["O", 0.16, 1.09, 2.4], ["O", 0.24, -2.25, 1.79], ["O", 2.26, 2.34, 0.88], ["Hf", 2.23, -2.18, 1.28], ["O", -2.27, 1.14, 2.41], ["Si", 2.23, -2.16, -1.68], ["O", -3.19, 1.18, -1.35]]}}}, "notes": {"on all the methods": ["Charges from +1 to −3 were calculated, in a supercell of 96 atoms whose images lie 11.1 Å apart. There, at one mean-value k-point, away from Γ, VASP relaxed 77 defect structures with PBEsol, and then, with r²SCAN, the best at each charge that the defect held. A relaxation stops, often at its first step in the second functional, once it is predicted to gain under 4 meV more in the first or 8 meV in the second (16 after its first step), and that gain is counted. One that runs out of steps may have up to 50 meV left. The size correction (after Kumagai and Oba) uses a static permittivity of 11.6. Of the structures in PBEsol, 52 began from random distortions, at charges of +1, 0, −1, −2 and −3. Where PBEsol left other forms near the best there, the lowest few were relaxed in r²SCAN too. Last, seven in PBEsol began from the best structure of a nearby charge. That stage found no clearly lower state that is counted.", "Only the nearest neighbours are listed, so longer bonds may be left out.", "Every value leaves out spin–orbit coupling, which in r²SCAN hardly changes the host's gap.", "The host was relaxed with its symmetry kept. On a coarser k-mesh that both codes took, VASP's gap with the supercell's PAW files differs from our DFT code's in HSE06 by −0.108 eV (−1.5%), and in DD-RSH-CAM by −0.195 eV (−2.2%). The conduction-band bottom is set by our DFT code's gap, so depths below it from VASP's cells would change by as much against VASP's own.", "DD-RSH-CAM's share of exact exchange comes from the electronic permittivity in r²SCAN, and wasn't made self-consistent. Fitted to the screening in the random-phase approximation on r²SCAN's bands, its inverse range is 1.49 Å⁻¹.", "The search can still miss a lower structure. In 91 settled defects of a random sample, twelve further random starting structures at each charge that they held lowered the least energy at some Fermi level by over 0.1 eV in 11, in r²SCAN's first supercell. The median of those falls was 0.4 eV (17% of the gap), and the largest 1.9 eV. Counting unstable charges too, 27 of 424 states fell by over 0.1 eV. This record's values include no such further random structures.", "To scale any error here, 0.1 eV is 1.4% of this crystal's gap in HSE06. The tests and other runs of ours that the methods' notes cite mostly used earlier builds of the programs."], "on r²SCAN": ["Aligned by the mean electrostatic potential, HSE06's valence-band top lies 0.82 eV below r²SCAN's, and its conduction-band bottom 0.48 eV above r²SCAN's, whose gap is 5.95 eV with the supercell's settings. Unless it is said below, a deep level stays put while those edges move, so its depth changes by that edge's shift.", "With r²SCAN, VASP also relaxed the states that are stable or nearly so in a larger supercell, of 252 atoms whose images lie 14.5 Å apart, and corrected them likewise. That changed their energies by +0.01 eV at +1, −0.02 eV at 0, +0.01 eV at −1, +0.09 eV at −2 and +0.15 eV at −3. The results include those changes, while the structures and the relaxation that follows a capture are the first cell's. Any other charge takes the change of the nearest one that was repeated. Counting from the valence-band top, the first cell alone gave (+1/−1) at 5.54 eV; (−1/−2) at 5.87 eV; (−2/−3) at 6.38 eV. Not all of that is settled.", "The level (+1/−1) takes more than one electron at once (negative U), and there the charge 0 lies 0.35 eV higher.", "At a charge of +1, it has 1 Si at 1.54 Å and 1 Hf at 2.29 Å, where O had 1 Si at 1.62 Å and 2 Hf at 2.12 to 2.26 Å (of which 1 Hf is now 2.59 Å away). At a charge of −1, it has 2 Hf at 1.93 to 2.03 Å, 1 Si at 2.17 Å and 2 O at 2.18 Å, where O had 1 Si at 1.62 Å and 2 Hf at 2.12 to 2.26 Å, and lies 1.1 Å off the site. At a charge of −2, with one unpaired electron and 83% of the atoms' spin on two Hf, it has 2 Hf at 1.85 to 2.03 Å, 1 Si at 1.97 Å and 1 O at 2.12 Å, where O had 1 Si at 1.62 Å and 2 Hf at 2.12 to 2.26 Å, and lies 1.1 Å off the site. At a charge of −3, it has 1 Si at 1.76 Å and 2 Hf at 1.86 to 2.20 Å, where O had 1 Si at 1.62 Å and 2 Hf at 2.12 to 2.26 Å, and lies 1.1 Å off the site.", "At a charge of −1 the defect can capture a hole from the valence-band top, which frees 5.19 eV. The atoms then move, by 6.2 amu^½ Å in mass-weighted distance, and give 1.82 eV to phonons, so the emission peaks at 3.37 eV. Of that relaxation, 0.35 eV is the correction for the cell's size, mostly for the ions' polarisation beyond it. The motion and its forces are only those within the cell. By the forces that set off that motion, the phonons' mean energy is 69 meV. That makes the band 0.84 eV wide at half its height in the cold, and 0.90 eV at 300 K. The two states' parabolas cross 1.6 eV up, which is the classical barrier to capture without light. Any error in HSE06's gap passes into these energies. This capture is at the level (0/−1), 5.19 eV above the valence-band top and 2.05 eV below the conduction-band bottom. That isn't among the levels above, since the state at a charge of 0 misses being stable by 0.35 eV where it comes nearest. In that state, with one unpaired electron and 82% of the atoms' spin on two Hf and one Si, it has 1 Si at 1.57 Å and 1 Hf at 2.23 Å, where O had 1 Si at 1.62 Å and 2 Hf at 2.12 to 2.26 Å (of which 1 Hf is now 2.48 Å away). Stiff modes rule the phonons' mean energy, and far softer ones the atoms' motion, so that Huang–Rhys factor can't be trusted. The hole is taken from its band's edge, though by this method it first traps itself in this crystal, by 0.36 eV, which would lower the zero-phonon line by as much. In our tests of an earlier version of this method in GaN, emission peaks were 0.15 to 0.9 eV too low, or 4 to 26% of its gap.", "A charge more negative than −1 would be unusual for this defect, and isn't counted. Its last electrons may be trapped on the host's atoms beside it. Whether a charge more negative than −1 is stable isn't known, since that turns on an energy that this method can't give.", "These numbers aren't settled, and are only for information. With the Fermi level at the valence-band top, the formation energy came out at 14.49 eV at a charge of −2 and 20.94 eV at −3. Counted from the valence-band top, the runs put the level (−1/−2) at 5.94 eV and the level (−2/−3) at 6.45 eV.", "H₂ and O₂ are taken as no richer than at 1000 K and 1 bar, and all else is at 0 K. With the Fermi level less than 2.54 eV above the valence-band top its energy is below zero, so it would form until it had pushed the Fermi level back.", "HSE06 often makes so wide a gap too narrow, by a few tenths of an eV or, in the widest, by over 2 eV, so levels may lie further from one edge or both than is given, and one just inside the true gap may be missed. The edges' error also passes into the formation energies of charged states, and of those with a shallow or localised carrier.", "The chemical potentials rest on energies at 0 K in r²SCAN, by our DFT code, of the elements, the host and any competing phases, each relaxed within its symmetry and searched for lower magnetic states in small cells. Those phases were picked from lists of known and predicted crystals by earlier calculations and learned potentials' estimates, so one may have been missed. Unmeasured cells that seem to be only the host with a little of the guest weren't counted.", "Between the charges +1 and −1 this H's Bader charge changes by only 0.19 e, so the carriers that make that difference probably lie mostly on the host's atoms.", "Between the charges −1 and −2 this H's Bader charge changes by only 0.04 e, so the carriers that make that difference probably lie mostly on the host's atoms.", "Between the charges −2 and −3 this H's Bader charge changes by only 0.04 e, so the carriers that make that difference probably lie mostly on the host's atoms."], "on HSE06": ["Our DFT code then relaxed the perfect cell and five of the defect's structures in HSE06, on the same lattice. The perfect cell's atoms moved by up to 0.01 Å, which gained 0.07 eV, and the defect's structures were given the same moves beforehand. The valence-band top and the gap of 7.24 eV are HSE06's by our DFT code for the crystal's own cell, whose atoms were relaxed likewise, but on a k-mesh and with its symmetry kept. That hardly changed the gap.", "The study in r²SCAN has these doubts. A charge more negative than −1 would be unusual for this defect, and isn't counted. Its last electrons may be trapped on the host's atoms beside it. Whether a charge more negative than −1 is stable isn't known, since that turns on an energy that this method can't give. The hybrid started only from its structures, so a level beside a charge of −2 isn't settled here either.", "At each structure's end our DFT code searched for a lower electronic state, with the net spin free. The atoms were held in that search, so it can miss a state that is lower only once they have moved. For the states that count it found none more than 0.03 eV lower.", "With r²SCAN, VASP also relaxed the states that are stable or nearly so in a larger supercell, of 252 atoms whose images lie 14.5 Å apart, and corrected them likewise. That changed their energies by +0.01 eV at +1, −0.02 eV at 0, +0.01 eV at −1, +0.09 eV at −2 and +0.15 eV at −3. HSE06 wasn't run in that cell, and its energies at those charges are given the same changes. Any other charge takes the change of the nearest one that was repeated.", "As the Fermi level rises through the gap, the defect's charge seems to go from +1 to −1, then −2, then −3. (+1/−1) lies 5.58 eV above the valence-band top and 1.67 eV below the conduction-band bottom. It takes more than one electron at once (negative U), and there the charge 0 lies 0.40 eV higher. (−1/−2) isn't settled, and came out 6.03 eV above the valence-band top and 1.21 eV below the conduction-band bottom. (−2/−3) isn't settled, and came out 6.53 eV above the valence-band top and 0.71 eV below the conduction-band bottom.", "Counting from the valence-band top, the study from r²SCAN's energies, in the same gap, has (+1/−1) at 5.55 eV; (−1/−2) at 5.94 eV; (−2/−3) at 6.45 eV. Not all of that study's levels are settled.", "At a charge of +1, it has 1 Si at 1.53 Å and 1 Hf at 2.31 Å, where O had 1 Si at 1.62 Å and 2 Hf at 2.12 to 2.26 Å (of which 1 Hf is now 2.59 Å away). At a charge of −2, with one unpaired electron and 63% of the atoms' spin on two Hf, it has 2 Hf at 1.86 to 2.03 Å, 1 Si at 2.00 Å and 1 O at 2.10 Å, where O had 1 Si at 1.62 Å and 2 Hf at 2.12 to 2.26 Å, and lies 1.1 Å off the site. At a charge of −3, it has 1 Si at 1.77 Å, 2 Hf at 1.87 to 2.21 Å and 1 O at 2.15 Å, where O had 1 Si at 1.62 Å and 2 Hf at 2.12 to 2.26 Å, and lies 1.1 Å off the site.", "The defect's own relaxation in HSE06 gained 0.01 eV at +1, 0.07 eV at 0, 0.02 eV at −1, 0.02 eV at −2 and 0.03 eV at −3.", "The following capture's numbers are only for information, and aren't settled, since one of its two states isn't counted as stable. At a charge of −1 the defect can capture a hole from the valence-band top, which frees 5.18 eV. Of that relaxation, 0.36 eV is the correction for the cell's size, mostly for the ions' polarisation beyond it. The motion and its forces are only those within the cell. By the forces that set off that motion, the phonons' mean energy is 70 meV, and so the Huang–Rhys factor is 27. That makes the band 0.86 eV wide at half its height in the cold, and 0.92 eV at 300 K. The two states' parabolas cross 1.4 eV up, which is the classical barrier to capture without light. Any error in HSE06's gap passes into these energies. This capture is at the level (0/−1), 5.18 eV above the valence-band top and 2.07 eV below the conduction-band bottom. That isn't among the levels above, since the state at a charge of 0 misses being stable by 0.40 eV where it comes nearest. In that state, with one unpaired electron and 61% of the atoms' spin on two Hf, it has 1 Si at 1.47 Å and 1 Hf at 2.32 Å, where O had 1 Si at 1.62 Å and 2 Hf at 2.12 to 2.26 Å (of which 1 Hf is now 2.75 Å away), and lies 0.5 Å off the site.", "HSE06 often makes so wide a gap too narrow, by a few tenths of an eV or, in the widest, by over 2 eV, so levels may lie further from one edge or both than is given, and one just inside the true gap may be missed."], "on DD-RSH-CAM": ["Our DFT code then relaxed the perfect cell and five of the defect's structures in DD-RSH-CAM, on the same lattice. The perfect cell's atoms moved by up to 0.01 Å, which gained 0.30 eV, and the defect's structures were given the same moves beforehand. The valence-band top and the gap of 8.89 eV are DD-RSH-CAM's by our DFT code for the crystal's own cell, whose atoms were relaxed likewise, but on a k-mesh and with its symmetry kept. That narrowed the gap by 0.03 eV. DD-RSH-CAM's share of exact exchange falls from 100% at short range to 27% at long range, which is the inverse of the crystal's electronic permittivity, and is half way between at 0.3 Å. Where a band edge is made of d levels whose shell isn't full, DD-RSH-CAM's gap can be far too wide: by 1 to 3 eV in the monoxides from MnO to NiO (Liu et al., 2020, J. Phys.: Condens. Matter 32, 015502). In our tests it is 0.7 eV too wide in TiO₂, whose shell is empty, and in LiCoO₂, whose cobalt has no moment, it is 6.5 eV where HSE06 gives 4.2.", "The study in r²SCAN has these doubts. A charge more negative than −1 would be unusual for this defect, and isn't counted. Its last electrons may be trapped on the host's atoms beside it. Whether a charge more negative than −1 is stable isn't known, since that turns on an energy that this method can't give. The hybrid started only from its structures, so a level beside a charge of −2 isn't settled here either.", "At each structure's end our DFT code searched for a lower electronic state, with the net spin free. The atoms were held in that search, so it can miss a state that is lower only once they have moved. For the states that count it found none more than 0.03 eV lower.", "With r²SCAN, VASP also relaxed the states that are stable or nearly so in a larger supercell, of 252 atoms whose images lie 14.5 Å apart, and corrected them likewise. That changed their energies by +0.01 eV at +1, −0.02 eV at 0, +0.01 eV at −1, +0.09 eV at −2 and +0.15 eV at −3. DD-RSH-CAM wasn't run in that cell, and its energies at those charges are given the same changes. Any other charge takes the change of the nearest one that was repeated.", "As the Fermi level rises through the gap, the defect's charge seems to go from +1 to −1, then −2, then −3. (+1/−1) lies 6.76 eV above the valence-band top and 2.13 eV below the conduction-band bottom. It takes more than one electron at once (negative U), and there the charge 0 lies 0.29 eV higher. (−1/−2) isn't settled, and came out 7.15 eV above the valence-band top and 1.74 eV below the conduction-band bottom. (−2/−3) isn't settled, and came out 7.69 eV above the valence-band top and 1.20 eV below the conduction-band bottom.", "Counting from the valence-band top, the study from r²SCAN's energies, in HSE06's gap of 7.2 eV, has (+1/−1) at 5.55 eV; (−1/−2) at 5.94 eV; (−2/−3) at 6.45 eV. That puts (+1/−1) 1.70 eV, (−1/−2) 1.30 eV and (−2/−3) 0.80 eV below HSE06's conduction-band bottom. Not all of that study's levels are settled.", "At a charge of +1, it has 1 Si at 1.53 Å and 1 Hf at 2.35 Å, where O had 1 Si at 1.61 Å and 2 Hf at 2.13 to 2.26 Å (of which 1 Hf is now 2.60 Å away), and lies 0.3 Å off the site. At a charge of −1, it has 2 Hf at 1.93 to 2.03 Å, 2 O at 2.17 Å and 1 Si at 2.23 Å, where O had 1 Si at 1.61 Å and 2 Hf at 2.13 to 2.26 Å, and lies 1.1 Å off the site. At a charge of −2, with one unpaired electron and 66% of the atoms' spin on two Hf, it has 2 Hf at 1.85 to 2.02 Å, 1 Si at 2.03 Å and 1 O at 2.10 Å, where O had 1 Si at 1.61 Å and 2 Hf at 2.13 to 2.26 Å, and lies 1.1 Å off the site. At a charge of −3, it has 1 Si at 1.78 Å, 2 Hf at 1.86 to 2.21 Å and 1 O at 2.15 Å, where O had 1 Si at 1.61 Å and 2 Hf at 2.13 to 2.26 Å, and lies 1.1 Å off the site, and one Hf atom has moved 0.7 Å towards the defect's site.", "The defect's own relaxation in DD-RSH-CAM gained 0.01 eV at +1, 0.12 eV at 0, 0.03 eV at −1, 0.03 eV at −2 and 0.03 eV at −3.", "The following capture's numbers are only for information, and aren't settled, since one of its two states isn't counted as stable. At a charge of −1 the defect can capture a hole from the valence-band top, which frees 6.47 eV. The atoms then move, by 6.5 amu^½ Å in mass-weighted distance, and give 2.10 eV to phonons, so the emission peaks at 4.37 eV. Of that relaxation, 0.36 eV is the correction for the cell's size, mostly for the ions' polarisation beyond it. The motion and its forces are only those within the cell. By the forces that set off that motion, the phonons' mean energy is 70 meV, and so the Huang–Rhys factor is 30. That makes the band 0.90 eV wide at half its height in the cold, and 0.96 eV at 300 K. The two states' parabolas cross 2.3 eV up, which is the classical barrier to capture without light. Any error in DD-RSH-CAM's gap passes into these energies. This capture is at the level (0/−1), 6.47 eV above the valence-band top and 2.42 eV below the conduction-band bottom. That isn't among the levels above, since the state at a charge of 0 misses being stable by 0.29 eV where it comes nearest. In that state, with one unpaired electron and 63% of the atoms' spin on two Hf, it has 1 Si at 1.46 Å, where O had 1 Si at 1.61 Å and 2 Hf at 2.13 to 2.26 Å (of which 2 Hf are now 2.39 to 2.78 Å away), and lies 0.5 Å off the site."]}, "run_times": ["HSE06 single point, with a search for lower states, in our DFT code (96 atoms): 19 s on one H200.", "HSE06 relaxation, with a search for lower states, in our DFT code (96 atoms): 14 s on one H200.", "HSE06 band edges of the host in our DFT code (12 atoms): 18 s on 16 vCPUs (AMD EPYC).", "HSE06 relaxation of the host's own cell in our DFT code (12 atoms): 39 s on 8 vCPUs (AMD EPYC).", "HSE06 band edges of the host in our DFT code (12 atoms): 88 s on 8 vCPUs (Intel Xeon).", "HSE06 relaxation, with a search for lower states, in our DFT code, 5 runs (96 atoms): 845 to 3,535 s each on 8 vCPUs (AMD EPYC, Intel Xeon).", "DD-RSH-CAM single point, with a search for lower states, in our DFT code (96 atoms): 42 s on one H200.", "DD-RSH-CAM relaxation, with a search for lower states, in our DFT code (96 atoms): 26 s on one H200.", "DD-RSH-CAM band edges of the host in our DFT code (12 atoms): 33 s on 16 vCPUs (AMD EPYC).", "DD-RSH-CAM relaxation of the host's own cell in our DFT code (12 atoms): 637 s on 8 vCPUs (Intel Xeon).", "DD-RSH-CAM band edges of the host in our DFT code (12 atoms): 148 s on 8 vCPUs (Intel Xeon).", "DD-RSH-CAM relaxation, with a search for lower states, in our DFT code, 5 runs (96 atoms): 1,651 to 5,060 s each on 8 vCPUs (AMD EPYC, Intel Xeon).", "HSE06 single point, with a search for lower states, in our DFT code (96 atoms): 1,569 s on 8 vCPUs (Intel Xeon).", "DD-RSH-CAM single point, with a search for lower states, in our DFT code (96 atoms): 1,357 s on 8 vCPUs (AMD EPYC).", "HSE06 single point of a reference in our DFT code, 2 runs (2 atoms): 5 to 10 s each on 8 vCPUs (AMD EPYC).", "r²SCAN single point, with a search for lower states, in our DFT code, 5 runs (96 atoms): 99 to 412 s each on 8 vCPUs (AMD EPYC, Intel Xeon).", "r²SCAN single point of a reference in our DFT code, 2 runs (2 atoms): 4 to 9 s each on 8 vCPUs (AMD EPYC).", "G₀W₀ of the host in our DFT code (12 atoms): 10 s on 16 vCPUs (AMD EPYC).", "G₀W₀ of a doped supercell in our DFT code, 3 runs (96 atoms): 199 to 225 s each on 16 vCPUs (Intel Xeon)."]}